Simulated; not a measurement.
{"formula": "TlPb2InF8", "space_group": "P2/m", "property": "spin–orbit splittings at the band edges", "method": {"name": "r²SCAN with spin–orbit coupling", "program": "dft", "known_error": "In our tests on 11 semiconductors with no atom heavier than tellurium, r²SCAN's split-off energies were typically 5% under the measured ones (in Carrier and Wei, arXiv:cond-mat/0403409), while its gaps are usually too narrow, and its spin splittings have had only one test against measurement (Sakano et al., arXiv:1205.3005)."}, "notes": ["The bands, and so the gap, were made self-consistent with spin–orbit coupling, with no atom moved.", "The crystal has an inversion, which with time reversal keeps every level twofold, so no band's spins are split.", "Coordinates of k are in the reciprocal axes of the conventional cell.", "The remaining notes are on the crystal's structure and ground state.", "Without spin–orbit coupling, the gap in r²SCAN of a halide of Tl or Pb is typically about 10% too narrow.", "With spin–orbit coupling a gap in r²SCAN is usually too narrow, so it needn't be nearer the real one than the gap without."], "structure": {"cell": {"a": 4.338, "b": 8.113, "c": 5.766, "beta": 97.55}, "sites": [["Tl", "1a", 0, 0, 0], ["Pb", "2l", 0.5, 0.2524, 0.5], ["In", "1b", 0, 0.5, 0], ["F", "2m", 0.4467, 0, 0.7172], ["F", "2n", 0.4349, 0.5, 0.2103], ["F", "4o", 0.0457, 0.3055, 0.7593]], "relaxed_in": "r²SCAN", "starting_structure": "a calculated one from the Alexandria database"}, "values": {"r²SCAN_gap_without_the_coupling_eV": 3.59, "r²SCAN_gap_with_the_coupling_eV": 3.42, "valence_top_at": "zone-boundary point k = (0.5, 0.5, −0.5)", "conduction_bottom_at": "zone-boundary point k = (0, 0.5, 0.5)", "valence_spin_splitting_meV": 0, "valence_spin_splitting_coefficient_α_eV_Å": 0, "conduction_spin_splitting_meV": 0, "conduction_spin_splitting_coefficient_α_eV_Å": 0}, "ground_state": {"method": "r²SCAN", "program": "dft", "energy_above_hull_meV_per_atom": 58, "magnetic_order": "none"}, "notes_on_the_results": {"notes": ["Without the coupling, neither edge is a threefold level that lies clear of the other bands, so no split-off energy is given."]}, "run_times": {"this_property": ["r²SCAN+SOC single point with band energies (12 atoms, 48 k-points, with a search for the band edges over many further k-points): 13 s on 16 vCPUs (Intel Xeon)."]}}